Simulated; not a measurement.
{"material": "amorphous Nb₂O₅ on monolayer MoSe₂", "family": "amorphous insulators on monolayer channels", "design": {"channel": "MoSe2", "host": "Nb", "guest": null, "share": 0.2, "nitrogen": 0}, "what": "one periodic stack of amorphous Nb₂O₅ and monolayer MoSe₂, with two interfaces", "formula": "Mo12Nb34H8O89Se24", "method": "A stack is periodic, with one perfect trigonal prismatic sheet of 12 formula units between the two faces of a film of the insulator. The film was melted and quenched alone by the learned potential PET-MAD, with every mass set to 25 u, and four hydrogens on each face, which extra anions balance (two H₂O in an oxide). Restraints kept it within 21 Å, the anions apart, and each hydrogen on an anion near its face. That potential, with D3's dispersion, laid the sheet on the film and set the stack's height. Then r²SCAN+rVV10 relaxed its atoms for up to about eight steps at Γ, and r²SCAN at one other k-point lined up the sheet and the film's middle by the potentials at their atoms. The insulator's edges are medians over 6 cells of the glass alone, which PET-MAD quenched and r²SCAN relaxed. They are from PBE0 with 1/ε∞ of exact exchange, in one snapshot of PET-MAD's zero-point and 300 K vibrations. The sheet is cut from the 2H crystal, as r²SCAN+rVV10 relaxes that. Its edges are the free sheet's in HSE06, each moved as spin–orbit coupling moves r²SCAN's. The code is our DFT code, but for the crystal, the spin–orbit shifts and the glass's ε∞, which are VASP's.", "check_against_measurements": {"summary": "This method failed its check, against 20 barriers for holes by photoemission on MoS₂ and WS₂ of one or more layers. A change of insulator was 1.31 eV off (root mean square), where 0.5 was allowed and predicting no change gives 1.28. The values were 1.0 eV off, and the worst, one each of TiO₂ and ZnO, 2.5 eV. Three changes of channel on silica were 0.95 eV off, against 0.57. Six conduction edges by internal photoemission were from 0.4 eV too low to 1.4 eV too high. These figures are from before hydrogen was tethered to the anions in the melt. The channel's gap, which the barrier for electrons subtracts, is unchecked, as are the density, the permittivity and the bonds.", "properties": {}}, "caveats": ["The barriers rest on the dipoles of the film's faces, which the potential and the assumed amount of hydrogen set, and the standard errors leave that out. The potential feels no long-range field, and nothing keeps a film unpolarised. So a stack's barriers are for the film's middle, between faces whose own can differ by 2 eV. An insulator that is grown on a sheet may meet it quite differently, and its screening of the sheet's gap isn't included.", "A stack has a gap if r²SCAN gives it over 0.3 eV at its one k-point. The others are averaged in, and the mean is unsound if they are the majority.", "By our own rule, a cell is partly crystallised if its cations' strongest Bragg peak is over half a perfect crystal's. Glassy ones have 0.15 to 0.4 of it, and some lie between.", "The hybrid's gaps of these glasses can miss those of real films by about 2 eV either way. Silica's is 9.9 eV against a measured 8.9 (Afanas'ev and Stesmans, 2000).", "The quick quench leaves defects in some films, such as molecules of water, or silicon with under four anions."], "this_stack": {"electron_barrier_ev": -0.226, "hole_barrier_ev": 3.695, "r2scan_gap_at_one_k_point_ev": 0.987}, "mean_of_all_stacks": {"electron_barrier_ev": -0.175, "hole_barrier_ev": 3.644, "percent_with_a_gap": 100.0}, "partly_crystallised": false, "strongest_bragg_peak_of_the_cations": 0.193, "closest_pair_across_without_hydrogen": {"atoms": "Se–O", "angstrom": 3.08}, "hydrogens_on_no_anion": 0, "oxygens_with_two_or_more_hydrogens": 1, "quench_ps": 14.4, "structure_from_learned_potential": {"lattice_angstrom": [[11.46, 0.0, 0.0], [-5.73, 9.924, 0.0], [0.0, 0.0, 28.013]], "sites_fractional": [["Mo", 0.1668, 0.6773, 0.0579], ["Se", 0.8319, 0.3422, 0.9982], ["Se", 0.8338, 0.3444, 0.1159], ["Mo", 0.3328, 0.0098, 0.0586], ["Se", 0.9999, 0.677, 0.9987], ["Se", 0.9997, 0.6762, 0.1168], ["Mo", 0.1669, 0.1772, 0.0582], ["Se", 0.8334, 0.844, 0.999], ["Se", 0.8329, 0.8425, 0.117], ["Mo", 0.334, 0.5105, 0.0579], ["Se", 0.0002, 0.1763, 0.9988], ["Se", 0.0009, 0.1801, 0.1163], ["Mo", 0.4994, 0.8425, 0.0593], ["Se", 0.1678, 0.5114, 0.9985], ["Se", 0.1667, 0.5103, 0.1163], ["Mo", 0.5, 0.3439, 0.0583], ["Se", 0.1661, 0.0097, 0.9996], ["Se", 0.1656, 0.0099, 0.1175], ["Mo", 0.6666, 0.6765, 0.058], ["Se", 0.3337, 0.3434, 0.999], ["Se", 0.3332, 0.3439, 0.1173], ["Mo", 0.8339, 0.0101, 0.0585], ["Se", 0.5006, 0.678, 0.9993], ["Se", 0.4998, 0.6753, 0.1176], ["Mo", 0.6665, 0.1764, 0.0583], ["Se", 0.3346, 0.8441, 0.9995], ["Se", 0.332, 0.8428, 0.1179], ["Mo", 0.8328, 0.5101, 0.0575], ["Se", 0.5003, 0.1769, 0.9997], ["Se", 0.4998, 0.1769, 0.1175], ["Mo", 0.9994, 0.8429, 0.0582], ["Se", 0.6659, 0.5099, 0.9987], ["Se", 0.667, 0.5103, 0.117], ["Mo", 0.0004, 0.3445, 0.0571], ["Se", 0.6657, 0.0081, 0.0006], ["Se", 0.6671, 0.0103, 0.1181], ["O", 0.0336, 0.5996, 0.5608], ["O", 0.7056, 0.7973, 0.7407], ["O", 0.2264, 0.7703, 0.4799], ["Nb", 0.5129, 0.5357, 0.6375], ["O", 0.755, 0.3857, 0.5872], ["O", 0.2714, 0.6254, 0.6775], ["O", 0.4823, 0.7863, 0.2285], ["O", 0.6949, 0.0167, 0.2808], ["Nb", 0.1477, 0.606, 0.5064], ["Nb", 0.9096, 0.4077, 0.2605], ["Nb", 0.2333, 0.4486, 0.6827], ["O", 0.1558, 0.4342, 0.7477], ["O", 0.161, 0.996, 0.8326], ["Nb", 0.5803, 0.8215, 0.2784], ["Nb", 0.6323, 0.2794, 0.3548], ["Nb", 0.8448, 0.0559, 0.85], ["O", 0.6053, 0.411, 0.3269], ["O", 0.1193, 0.4351, 0.5517], ["O", 0.3361, 0.9079, 0.5867], ["O", 0.3584, 0.2629, 0.4592], ["O", 0.5343, 0.0077, 0.8964], ["O", 0.8249, 0.4771, 0.2194], ["O", 0.4656, 0.835, 0.3302], ["O", 0.1532, 0.7543, 0.6535], ["O", 0.7554, 0.2761, 0.2944], ["O", 0.7875, 0.9554, 0.4359], ["Nb", 0.8342, 0.15, 0.3202], ["O", 0.3389, 0.0474, 0.9006], ["O", 0.8117, 0.9962, 0.6615], ["Nb", 0.9922, 0.9105, 0.8016], ["O", 0.6923, 0.991, 0.813], ["Nb", 0.0361, 0.2425, 0.535], ["O", 0.9747, 0.1598, 0.5945], ["O", 0.0075, 0.8936, 0.3302], ["Nb", 0.8094, 0.1224, 0.435], ["O", 0.4065, 0.1761, 0.7321], ["O", 0.6974, 0.1522, 0.4778], ["O", 0.5804, 0.4227, 0.6327], ["Nb", 0.3978, 0.0787, 0.6094], ["O", 0.7241, 0.5241, 0.7073], ["O", 0.9382, 0.0414, 0.2084], ["O", 0.2256, 0.9911, 0.4897], ["O", 0.8905, 0.9134, 0.8546], ["O", 0.3043, 0.6637, 0.5767], ["O", 0.8091, 0.2516, 0.6445], ["O", 0.9641, 0.2289, 0.4722], ["O", 0.4122, 0.4911, 0.6981], ["O", 0.6003, 0.9836, 0.7185], ["O", 0.2147, 0.038, 0.6369], ["Nb", 0.9533, 0.4408, 0.5963], ["Nb", 0.527, 0.138, 0.8546], ["O", 0.2912, 0.9082, 0.399], ["O", 0.1102, 0.243, 0.6897], ["O", 0.221, 0.2468, 0.7773], ["O", 0.0693, 0.0973, 0.5155], ["O", 0.5485, 0.1868, 0.6505], ["Nb", 0.367, 0.9239, 0.3398], ["Nb", 0.7182, 0.3804, 0.6611], ["O", 0.8762, 0.2914, 0.5477], ["O", 0.739, 0.5505, 0.4338], ["O", 0.9362, 0.1414, 0.3804], ["O", 0.5599, 0.2835, 0.4107], ["Nb", 0.5391, 0.4249, 0.4548], ["Nb", 0.1514, 0.9003, 0.6799], ["O", 0.9541, 0.8147, 0.6799], ["O", 0.9813, 0.3611, 0.2064], ["O", 0.8043, 0.0815, 0.9071], ["Nb", 0.006, 0.7302, 0.3071], ["Nb", 0.7964, 0.705, 0.7144], ["O", 0.9887, 0.7937, 0.2466], ["O", 0.8946, 0.7357, 0.7743], ["O", 0.9733, 0.0341, 0.7684], ["O", 0.9017, 0.5063, 0.6532], ["O", 0.5141, 0.0696, 0.7897], ["O", 0.7235, 0.1488, 0.376], ["O", 0.9848, 0.2275, 0.8269], ["O", 0.4849, 0.1089, 0.3293], ["O", 0.8221, 0.6316, 0.321], ["O", 0.6275, 0.3584, 0.5009], ["O", 0.3574, 0.182, 0.5657], ["Nb", 0.0506, 0.2522, 0.7624], ["O", 0.8942, 0.2014, 0.7282], ["Nb", 0.3485, 0.5178, 0.5452], ["O", 0.0319, 0.7043, 0.3831], ["O", 0.9815, 0.7241, 0.4701], ["O", 0.1637, 0.9547, 0.746], ["O", 0.7458, 0.8183, 0.2517], ["Nb", 0.326, 0.767, 0.6298], ["Nb", 0.6433, 0.5947, 0.3474], ["O", 0.0461, 0.9578, 0.4181], ["Nb", 0.9031, 0.56, 0.4217], ["Nb", 0.133, 0.8581, 0.4429], ["O", 0.5213, 0.6149, 0.5773], ["O", 0.022, 0.57, 0.2899], ["Nb", 0.2555, 0.1597, 0.5101], ["Nb", 0.2895, 0.1368, 0.7838], ["O", 0.9813, 0.2958, 0.2942], ["Nb", 0.9122, 0.9513, 0.3782], ["O", 0.5508, 0.6409, 0.3059], ["O", 0.6856, 0.2776, 0.7204], ["O", 0.215, 0.8419, 0.3034], ["O", 0.5204, 0.5118, 0.3982], ["Nb", 0.994, 0.9675, 0.2605], ["O", 0.1605, 0.0876, 0.2571], ["Nb", 0.5285, 0.1082, 0.7199], ["O", 0.6794, 0.2795, 0.864], ["O", 0.508, 0.8166, 0.6443], ["O", 0.7582, 0.7813, 0.3715], ["Nb", 0.6544, 0.8736, 0.6888], ["O", 0.2411, 0.3249, 0.532], ["O", 0.4788, 0.5015, 0.499], ["O", 0.3161, 0.4466, 0.617], ["O", 0.4129, 0.2145, 0.8327], ["O", 0.2964, 0.5803, 0.4908], ["O", 0.9031, 0.0205, 0.3111], ["O", 0.8244, 0.4133, 0.3806], ["O", 0.0605, 0.3997, 0.6424], ["Nb", 0.6881, 0.2559, 0.5312], ["O", 0.6643, 0.7015, 0.6609], ["Nb", 0.931, 0.1966, 0.6584], ["O", 0.5507, 0.1217, 0.5631], ["O", 0.0053, 0.5045, 0.463], ["O", 0.3705, 0.9632, 0.6781], ["H", 0.8521, 0.5697, 0.2128], ["H", 0.8418, 0.9944, 0.2043], ["H", 0.7236, 0.7323, 0.2382], ["H", 0.0179, 0.3032, 0.2133], ["H", 0.6196, 0.0023, 0.7996], ["H", 0.6238, 0.0267, 0.9063], ["H", 0.3286, 0.9701, 0.9182], ["H", 0.2568, 0.0219, 0.8818]]}, "structure_after_r2scan": {"lattice_angstrom": [[11.46, 0.0, 0.0], [-5.73, 9.924, 0.0], [0.0, 0.0, 28.013]], "sites_fractional": [["Mo", 0.1475, 0.6966, 0.0577], ["Se", 0.8134, 0.3628, 0.9977], ["Se", 0.8154, 0.3641, 0.1162], ["Mo", 0.3147, 0.0306, 0.0582], ["Se", 0.9811, 0.6971, 0.9983], ["Se", 0.9805, 0.6961, 0.117], ["Mo", 0.1485, 0.197, 0.0575], ["Se", 0.8148, 0.8639, 0.9982], ["Se", 0.8138, 0.8627, 0.1168], ["Mo", 0.3147, 0.5306, 0.0574], ["Se", 0.9818, 0.1967, 0.9981], ["Se", 0.9822, 0.1986, 0.1157], ["Mo", 0.4815, 0.8633, 0.0584], ["Se", 0.1486, 0.5312, 0.9979], ["Se", 0.1478, 0.53, 0.1166], ["Mo", 0.4813, 0.3639, 0.058], ["Se", 0.1479, 0.0298, 0.9985], ["Se", 0.1475, 0.0304, 0.1173], ["Mo", 0.6477, 0.6968, 0.0574], ["Se", 0.3152, 0.3638, 0.9982], ["Se", 0.3142, 0.3639, 0.117], ["Mo", 0.8149, 0.0303, 0.0576], ["Se", 0.4815, 0.6978, 0.9983], ["Se", 0.4811, 0.6959, 0.1172], ["Mo", 0.648, 0.1971, 0.058], ["Se", 0.315, 0.8637, 0.9992], ["Se", 0.314, 0.8631, 0.1174], ["Mo", 0.8141, 0.5299, 0.0573], ["Se", 0.4821, 0.1978, 0.999], ["Se", 0.4815, 0.1974, 0.1175], ["Mo", 0.9811, 0.8635, 0.0578], ["Se", 0.6472, 0.5299, 0.9982], ["Se", 0.6482, 0.5307, 0.117], ["Mo", 0.9816, 0.3644, 0.0568], ["Se", 0.6472, 0.0301, 0.9994], ["Se", 0.6488, 0.0305, 0.1177], ["O", 0.0381, 0.5962, 0.562], ["O", 0.7197, 0.793, 0.7397], ["O", 0.2233, 0.7629, 0.482], ["Nb", 0.522, 0.5309, 0.6369], ["O", 0.7652, 0.3852, 0.5882], ["O", 0.2831, 0.6236, 0.6776], ["O", 0.4837, 0.7695, 0.2357], ["O", 0.6997, 0.0104, 0.2835], ["Nb", 0.1455, 0.5967, 0.5062], ["Nb", 0.9007, 0.4014, 0.26], ["Nb", 0.2433, 0.4456, 0.6834], ["O", 0.1667, 0.4298, 0.7479], ["O", 0.1681, 0.9898, 0.8314], ["Nb", 0.5873, 0.8122, 0.2837], ["Nb", 0.6347, 0.2706, 0.3565], ["Nb", 0.8516, 0.0483, 0.8496], ["O", 0.6122, 0.4065, 0.3298], ["O", 0.1232, 0.433, 0.5534], ["O", 0.3548, 0.9088, 0.5853], ["O", 0.3674, 0.2545, 0.4626], ["O", 0.5202, 0.9626, 0.8865], ["O", 0.814, 0.475, 0.224], ["O", 0.4713, 0.8323, 0.3348], ["O", 0.1626, 0.7473, 0.6502], ["O", 0.7528, 0.2702, 0.2966], ["O", 0.7976, 0.9578, 0.439], ["Nb", 0.8382, 0.1473, 0.3211], ["O", 0.3454, 0.0398, 0.901], ["O", 0.8261, 0.9924, 0.6616], ["Nb", 0.9991, 0.902, 0.8014], ["O", 0.7121, 0.9929, 0.8066], ["Nb", 0.0401, 0.24, 0.5347], ["O", 0.9853, 0.1614, 0.5952], ["O", 0.0118, 0.8895, 0.33], ["Nb", 0.816, 0.1218, 0.4353], ["O", 0.4109, 0.164, 0.7295], ["O", 0.7064, 0.1564, 0.4783], ["O", 0.5831, 0.4118, 0.6321], ["Nb", 0.4064, 0.0762, 0.6084], ["O", 0.7259, 0.5135, 0.7074], ["O", 0.9409, 0.0538, 0.2131], ["O", 0.2232, 0.9831, 0.492], ["O", 0.8949, 0.904, 0.8529], ["O", 0.3145, 0.6602, 0.5774], ["O", 0.8182, 0.2465, 0.6448], ["O", 0.973, 0.2332, 0.4719], ["O", 0.4233, 0.4907, 0.6977], ["O", 0.6095, 0.9762, 0.716], ["O", 0.223, 0.0284, 0.637], ["Nb", 0.9633, 0.4382, 0.5975], ["Nb", 0.5227, 0.1113, 0.8544], ["O", 0.2967, 0.9043, 0.4017], ["O", 0.1219, 0.2409, 0.689], ["O", 0.2345, 0.2453, 0.7766], ["O", 0.0685, 0.0923, 0.5158], ["O", 0.5592, 0.1768, 0.6487], ["Nb", 0.3706, 0.9176, 0.3423], ["Nb", 0.725, 0.3739, 0.6613], ["O", 0.8823, 0.2888, 0.5487], ["O", 0.7386, 0.5587, 0.4231], ["O", 0.9412, 0.1417, 0.381], ["O", 0.5635, 0.2774, 0.4131], ["Nb", 0.542, 0.4191, 0.454], ["Nb", 0.1583, 0.8895, 0.6793], ["O", 0.9618, 0.8043, 0.6787], ["O", 0.9644, 0.3507, 0.2059], ["O", 0.7986, 0.0669, 0.9049], ["Nb", 0.0142, 0.7264, 0.3059], ["Nb", 0.8059, 0.696, 0.7142], ["O", 0.988, 0.785, 0.2472], ["O", 0.9039, 0.7272, 0.7729], ["O", 0.9895, 0.029, 0.7664], ["O", 0.9081, 0.5003, 0.6553], ["O", 0.5176, 0.0557, 0.7873], ["O", 0.7228, 0.1404, 0.3771], ["O", 0.997, 0.2201, 0.8273], ["O", 0.485, 0.1026, 0.3316], ["O", 0.8328, 0.6281, 0.3277], ["O", 0.6668, 0.3872, 0.4969], ["O", 0.3528, 0.1789, 0.5683], ["Nb", 0.063, 0.2473, 0.7637], ["O", 0.9064, 0.1978, 0.729], ["Nb", 0.3544, 0.5141, 0.5452], ["O", 0.0452, 0.6998, 0.3838], ["O", 0.9765, 0.7189, 0.4679], ["O", 0.1742, 0.9428, 0.7451], ["O", 0.7539, 0.8163, 0.253], ["Nb", 0.3398, 0.7653, 0.6302], ["Nb", 0.6557, 0.5881, 0.3532], ["O", 0.0584, 0.9597, 0.4177], ["Nb", 0.9049, 0.5596, 0.4191], ["Nb", 0.1344, 0.8532, 0.4432], ["O", 0.5288, 0.6104, 0.5768], ["O", 0.0216, 0.5632, 0.2896], ["Nb", 0.2553, 0.1523, 0.512], ["Nb", 0.2963, 0.1283, 0.7823], ["O", 0.9793, 0.2934, 0.2937], ["Nb", 0.9219, 0.9515, 0.3775], ["O", 0.5653, 0.6385, 0.3117], ["O", 0.691, 0.269, 0.72], ["O", 0.2182, 0.8369, 0.3052], ["O", 0.5107, 0.4963, 0.3993], ["Nb", 0.9942, 0.9625, 0.2596], ["O", 0.1621, 0.0746, 0.2555], ["Nb", 0.5346, 0.0976, 0.719], ["O", 0.6754, 0.2448, 0.8688], ["O", 0.5208, 0.8087, 0.6432], ["O", 0.7663, 0.7871, 0.3724], ["Nb", 0.6681, 0.868, 0.688], ["O", 0.2431, 0.3214, 0.5305], ["O", 0.4808, 0.4942, 0.4994], ["O", 0.3238, 0.4418, 0.6166], ["O", 0.421, 0.2013, 0.8299], ["O", 0.2977, 0.5744, 0.4914], ["O", 0.9139, 0.0226, 0.3122], ["O", 0.8271, 0.4034, 0.383], ["O", 0.0689, 0.3984, 0.6444], ["Nb", 0.7012, 0.2664, 0.529], ["O", 0.6758, 0.6949, 0.6601], ["Nb", 0.9412, 0.1931, 0.6594], ["O", 0.5508, 0.1387, 0.5579], ["O", 0.0005, 0.501, 0.4638], ["O", 0.3795, 0.9528, 0.6768], ["H", 0.8323, 0.5549, 0.2066], ["H", 0.844, 0.0089, 0.2096], ["H", 0.7292, 0.7348, 0.2354], ["H", 0.9903, 0.2821, 0.2092], ["H", 0.6312, 0.9967, 0.7981], ["H", 0.6019, 0.9824, 0.904], ["H", 0.3277, 0.9641, 0.9215], ["H", 0.2626, 0.02, 0.8838]]}, "definitions": "The barrier for holes is the channel's valence edge less the insulator's, and that for electrons is the insulator's conduction edge less the channel's. By our own rule, the glass's valence edge passes over one filled level for every 20 anions, which in oxides usually puts it 0.2 to 0.7 eV under the highest, and with nitrogen can put it further. Its conduction edge passes over up to as many empty levels that are spread over fewer than ten atoms.", "run_times": ["r²SCAN and HSE06 on the channel in our DFT code, 2 runs (3 to 12 atoms): 10 to 58 s each on 16 vCPUs (AMD EPYC).", "melt, quench and vibrations of the glass with PET-MAD, 6 runs (98 atoms): 1,696 to 1,790 s each on 4 vCPUs (Intel Xeon).", "r²SCAN relaxation of the glass in our DFT code, 6 runs (98 atoms): 217 to 749 s each on 16 vCPUs (AMD EPYC, Intel Xeon).", "levels of the glass in our DFT code, once with HSE06 and twice with dielectric-dependent PBE0, 6 runs (98 atoms): 242 to 459 s each on 16 vCPUs (AMD EPYC).", "melt and quench of the film with PET-MAD, 16 runs (131 atoms): 1,383 to 2,954 s each on 4 vCPUs (AMD EPYC, Intel Xeon).", "relaxation of the sheet on the film with PET-MAD and D3, 16 runs (167 atoms): 237 to 698 s each on 4 vCPUs (AMD EPYC, Intel Xeon).", "r²SCAN+rVV10 relaxation of the stack in our DFT code, 16 runs (167 atoms): 83 to 204 s each on 16 vCPUs (AMD EPYC, Intel Xeon)."]}